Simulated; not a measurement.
{"formula": "Cs3Pm2ErTe6", "space_group": "C2/m", "property": "band gap", "method": {"name": "HSE06, without phonons or spin–orbit coupling, but for the values that name the coupling", "program": "our DFT code", "known_error": "In our tests on six semiconductors with 4f electrons in the core, HSE06's gap was narrower than the measured one, mostly an edge of absorption, by 0.35 eV on average and by up to 0.6."}, "notes": ["HSE06's band edges were sought on its k-mesh, at points where the ground state's bands lie at or near their edges, and where its own levels pointed to a narrower gap. So a place that symmetry doesn't fix is usually taken from those bands, and is only rough.", "Real 4f levels can lie within the gap, and absorb light below it.", "Coordinates of k are in the reciprocal axes of the conventional cell.", "The remaining notes are on the crystal's structure and ground state.", "Pm and Er are calculated as trivalent, with their 4f electrons held in the core, so those moments and levels are left out. Their PAW files are pslibrary's, regenerated with an added f projector that was set by agreement with VASP.", "The ground state's values with spin–orbit coupling are our DFT code's without it, plus the changes that VASP finds in r²SCAN, since our DFT code can't add it with our PAW files that hold 4f electrons in the core."], "caution": "The crystal's structure or ground state is in some doubt; see the notes after the results.", "structure": {"cell": {"a": 7.881, "b": 13.651, "c": 9.248, "beta": 106.51}, "sites": [["Cs", "2a", 0, 0, 0], ["Cs", "4g", 0, 0.3301, 0], ["Pm", "4h", 0, 0.1663, 0.5], ["Er", "2d", 0, 0.5, 0.5], ["Te", "4i", 0.2399, 0, 0.6948], ["Te", "8j", 0.2269, 0.3374, 0.6933]], "relaxed_in": "r²SCAN+rVV10", "starting_structure": "a calculated one from the Alexandria database"}, "values": {"band_gap_eV": 1.88, "gap_type": "indirect", "valence_top_at": "Γ", "conduction_bottom_at": "zone-boundary point k = (0, 1, 0)", "least_direct_gap_eV": 2.47, "least_direct_gap_at": "near k = (0.51, 0.32, −0.45)", "band_gap_with_spin_orbit_eV": 1.59, "least_direct_gap_with_spin_orbit_eV": 2.35}, "ground_state": {"method": "r²SCAN+rVV10", "program": "our DFT code", "energy_above_hull_meV_per_atom": 2, "band_gap_eV": 1.5, "band_gap_with_spin_orbit_eV": 1.21, "magnetic_order_without_4f_moments": "none"}, "notes_on_the_results": {"notes": ["The gap with spin–orbit coupling is HSE06's, less the 0.29 eV that the coupling takes from the gap in VASP's r²SCAN on this structure. That is only an estimate, and may be too wide, since VASP's band edges weren't searched for. The least direct gap with it is estimated in the same way. The coupling can't be added in our DFT code, since our PAW files with 4f electrons in the core are only scalar-relativistic.", "The remaining notes are on the crystal's structure and ground state.", "The ground state's band edges weren't searched for again with spin–orbit coupling, so its gap with that may be too wide."]}, "run_times": {"this_property": ["Our DFT code, HSE06 single point with band energies (12 atoms, 3×3×3 k-mesh, bands at 8 k-points): 7.0 min on 16 vCPUs (Intel Xeon)."]}}